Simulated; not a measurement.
{"formula": "K7BaLu2B15O30", "space_group": "R32", "property": "effective masses", "method": {"name": "r²SCAN without spin–orbit coupling or phonons, as the bare bands' conductivity masses, averaged over each edge's carriers at 300 K", "program": "The DFT code and BoltzTraP2 26.3.1", "known_error": "We have no test on bands as narrow as its holes', whose masses depend strongly on the functional, and whose real carriers often hop as small polarons, while in our tests the electrons' masses of 12 semiconductors were 8% off HSE06's."}, "notes": ["A carrier's mass is the harmonic mean over directions.", "The distance to the next band is the least at one k-point, among the states within 0.1 eV of the edge.", "r²SCAN puts lutetium's filled 4f level too high, so it may form the valence top here or mix into it, where a real crystal's doesn't.", "The remaining notes are on the crystal's structure and ground state.", "The gap in r²SCAN is typically 20 to 30% too narrow, by our tests."], "values": {"electron_mass_mₑ": 0.64, "electron_density_of_states_mass_mₑ": 0.63, "effective_density_of_conduction_states_at_300_K_per_cm3": 1.3e+19, "conduction_bottom_at": "Γ", "distance_to_the_next_conduction_band_eV": 0.94, "hole_mass_mₑ": 5.0, "hole_masses_by_direction_mₑ": {"in the ab plane": 5.3, "along c": 4.5}, "hole_density_of_states_mass_mₑ": 10, "effective_density_of_valence_states_at_300_K_per_cm3": 8e+20, "valence_top_at": "Γ", "distance_to_the_next_valence_band_eV": 0.0}, "structure": {"cell": {"a": 12.936, "c": 15.73}, "sites": [["K", "3a", 0, 0, 0], ["K", "9d", 0.4892, 0, 0], ["K", "9e", 0.4649, 0, 0.5], ["Ba", "3b", 0, 0, 0.5], ["Lu", "6c", 0, 0, 0.2695], ["B", "9d", 0.7494, 0, 0], ["B", "18f", 0.0797, 0.544, 0.2869], ["B", "18f", 0.0998, 0.8713, 0.1312], ["O", "18f", 0.0047, 0.8179, 0.0761], ["O", "18f", 0.0086, 0.4756, 0.2183], ["O", "18f", 0.0356, 0.5964, 0.3408], ["O", "18f", 0.0364, 0.1448, 0.6318], ["O", "18f", 0.0634, 0.1652, 0.1976]], "relaxed_in": "r²SCAN", "starting_structure": "a measured one from the Crystallography Open Database"}, "ground_state": {"method": "r²SCAN", "program": "dft", "energy_above_hull_meV_per_atom": 4, "magnetic_order": "none"}, "run_times": {"this_property": ["r²SCAN single point with band energies, 6 runs (55 atoms, 3×3×3 k-mesh): from 13 s (bands at 1 k-point) to 4.7 min (bands at 320 k-points) on 16 vCPUs (AMD EPYC), summing to 14 min.", "BoltzTraP2, band interpolation and Boltzmann transport (55 atoms, 11 bands, 356 irreducible k-points): 3 s on 4 vCPUs (AMD EPYC).", "Together these used 3.8 vCPU-hours."]}}